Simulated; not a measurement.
{"title": "Co-reactant's ligand exchange, on hydroxylated bixbyite Y₂O₃(111), with 3.1 bridging OH per nm²: first YCp₃ binds at O–H and loses Cp as CpH; and in this step H₂O replaces the grafted group's Cp with OH, releasing CpH", "sort": "co-reactant's ligand exchange", "process": "Steps of this sort occur in a co-reactant's half-cycle of atomic layer deposition. These molecules and this surface are one of many combinations that were calculated for comparison, and need not be a working process.", "equation": "O–Y(C₅H₅)₂* + H₂O → O–Y(C₅H₅)(OH)* + CpH", "notation": "A star marks what is bound to the surface. The atoms before a grafted atom count the surface's hydrogens that its ligands have taken, and it may be bonded to more. Cp is cyclopentadienyl.", "surface": "hydroxylated bixbyite Y₂O₃(111), with 3.1 bridging OH per nm², carrying the product of O–H* + YCp₃ → O–Y(C₅H₅)₂* + CpH. Its Y atom is bonded to one O and one OH of the face's own", "molecules": ["YCp₃, tris(cyclopentadienyl)yttrium", "H₂O, water", "CpH, cyclopentadiene"], "series": [{"series": "on several surfaces: first YCp₃ binds at X–H and loses Cp as CpH; and in this step H₂O replaces the grafted group's Cp with OH, releasing CpH", "what_changes": "the surface", "here": "hydroxylated bixbyite Y₂O₃(111), with 3.1 bridging OH per nm²"}, {"series": "on hydroxylated bixbyite Y₂O₃(111), with 3.1 bridging OH per nm²: first YL₃ binds at O–H and loses L as HL; and in this step H₂O replaces the grafted group's L with OH, releasing HL", "what_changes": "the ligand L", "here": "Cp"}], "method": {"slab": "The slab was cut from the bulk crystal, with 3 trilayers, of which the lowest is held. Water was split on it, at places that were sought with the learned potential PET-MAD and ranked in r²SCAN+rVV10. Its back has the same ending, which is held too. The cell has r²SCAN+rVV10's own lattice constants. For this record DFT relaxed all but the 49 held atoms of the slab's 158 (Y₄₉C₁₀H₂₁O₇₈), in a periodic cell of 14.97 by 14.97 Å at 120° (1.94 nm²) that is 27.5 Å high.", "dft": "Plane-wave PAW DFT in our DFT code, with a cutoff of 540 eV (around which the plane waves fade out), the Γ point alone, Gaussian smearing of 0.01 eV and a dipole correction. Each gas is one molecule in a box, at the same cutoff. Structures were converged on r²SCAN+rVV10's own forces, to 0.03 eV/Å unless a doubt says otherwise, by our optimiser, in which a learned potential only chooses the next point. Each energy is then a single point with a search for lower electronic states, magnetic ones included. The values in HSE06-D3(BJ), rev-vdW-DF2, RPBE and ωB97M-V are such single points on r²SCAN+rVV10's structures, and not those methods' own minima or saddles. RPBE has no dispersion term, so can put a state that dispersion binds, as it does a large adsorbed molecule, far too high.", "search": "Paths were searched with the potential PET-MAD (PET-MAD-S 1.6, learned from r²SCAN without spin), with D3(BJ) added. From 11 choices of reacting atoms it relaxed 203 poses with the bonds half made, tried to climb from 32 of them to saddles, and drove the bonds from 20 other starts, and found 19 paths, repeats included. The choices were of these sorts: at the grafted Y, with the molecule's hydrogen going straight to the C₅H₅; at the grafted Y, with the molecule's proton passed on by an OH bonded to two Y; at the grafted Y, with the molecule's proton passed on by an OH bonded to three Y. A second learned potential made 164 further searches for saddles and relaxed 200 poses of the adsorbed gas. 9 of the lowest paths were then tried in DFT. The record gives one that runs downhill from the gas if there is one, and otherwise the lowest, preferring those without side reactions. Each saddle has a negative curvature in DFT, and was followed down on both sides. A lower path, or another reaction altogether, may exist. Any barrier between the gas and the path's start wasn't searched for in DFT.", "zero_point_terms": "They are harmonic, from the vibrations of 14 atoms at and around the reacting bonds, with all the others held. Each is for r²SCAN+rVV10's own states, and needn't suit a method whose value is between others.", "warnings": "The optimiser's points go through the program's interface for dynamics, which can warn of a trajectory's energy whenever the search jumps to an unrelated structure. A real change of electronic state at a given structure shows against its single point, and is then listed as a doubt."}, "known_errors": ["This sort of step missed our check against measurements. Against 4 measured apparent activation energies, of silanes with silica's OH and of water with Al–CH₃, with zero-point terms added, r²SCAN+rVV10 was off by 0.27 eV on average (31% of their mean size), and too low in 2. On the same structures the error was 0.26 eV (30%) in HSE06-D3(BJ), 0.28 eV (33%) in rev-vdW-DF2, 0.48 eV (56%) in RPBE. Of 5 differences over 0.3 eV between those cases, r²SCAN+rVV10 had the right sign in 3, and was off by 0.45 eV (55%) on average. One reference was measured in supercritical CO₂, and one is our slope through two measured rates. No barrier of a metal precursor, or on a nitride, was checked. As a rough test of energies, one molecule's ligand exchanges in r²SCAN+rVV10 released this share of a whole cycle's measured heat, which includes the film's condensation: 72% for Al₂O₃.", "In 97 random steps of this kind, searched with one potential, a second search with twice the tries found a path more than 0.1 eV lower, or one with no barrier, in 16, where barriers averaged 0.9 eV. Three slower ones hadn't ended, and neither search can find a mechanism that wasn't among its routes.", "On our structures, mostly of non-metals, VASP's single points repeated 133 of r²SCAN+rVV10's barriers to 0.008 eV on average (1% of their mean size), and 159 reaction energies to 0.012 eV (1%). A finer k-mesh moved such values by under 0.01 eV on average (under 1%), and by 0.17 eV at most.", "Energies are electronic ones, extrapolated to no smearing, with no zero-point, thermal or entropy terms and no spin–orbit coupling. They hold for this slab and coverage, and the slab's size wasn't varied for this case."], "doubts": ["Some of these results are doubtful; see the notes after them."], "reacting_bonds": {"site_and_mechanism": "at the grafted Y, with the molecule's hydrogen going straight to the C₅H₅", "bonds_to_form": ["H160–C150", "Y138–O159"], "bonds_to_break": ["O159–H160"], "bonds_free_to_break_or_stay": ["Y138–C149", "Y138–C150", "Y138–C151", "Y138–C152", "Y138–C153"]}, "outcome": "Two saddles were found on the path. The path's largest rise is from the adsorbed complex to the products apart.", "values": [{"quantity": "barrier", "definition": "The energy of saddle 2 less that of the adsorbed complex. It's the path's largest rise from a minimum to a later saddle. The path itself starts 0.22 eV above the latter, and no barrier between those two was calculated.", "eV": {"r²SCAN+rVV10": 1.19, "HSE06-D3(BJ)": 1.22, "rev-vdW-DF2": 1.06, "RPBE": 0.87, "ωB97M-V": 1.37}, "agreement": "The slab's 4 methods with dispersion span 0.31 eV, or 26% of r²SCAN+rVV10's value.", "zero_point_term_to_add_eV": {"r²SCAN+rVV10": -0.14}}, {"quantity": "saddle's energy from the gas", "definition": "The energy of saddle 2 less that of the reactants apart. It's negative where the saddle lies below the gas's level.", "eV": {"r²SCAN+rVV10": 0.06, "HSE06-D3(BJ)": 0.16, "rev-vdW-DF2": 0.04, "RPBE": 0.33, "ωB97M-V": 0.32}, "agreement": "The slab's 4 methods with dispersion agree on the sign, and span 0.28 eV. RPBE, without dispersion, has the same sign as r²SCAN+rVV10.", "zero_point_term_to_add_eV": {"r²SCAN+rVV10": -0.06}}, {"quantity": "reverse barrier", "definition": "The energy of saddle 2 less that of the path's end. It's the largest such rise on the way back from the path's end.", "eV": {"r²SCAN+rVV10": 0.46, "HSE06-D3(BJ)": 0.5, "rev-vdW-DF2": 0.45, "RPBE": 0.48, "ωB97M-V": 0.68}, "agreement": "The slab's 4 methods with dispersion span 0.23 eV, or 50% of r²SCAN+rVV10's value.", "zero_point_term_to_add_eV": {"r²SCAN+rVV10": -0.1}}, {"quantity": "largest rise", "definition": "Each method's own largest rise from one state to a later one, between the reactants and the products, among the states that it calculated. In r²SCAN+rVV10 it's from the adsorbed complex to the products apart.", "eV": {"r²SCAN+rVV10": 1.32, "HSE06-D3(BJ)": 1.28, "rev-vdW-DF2": 1.06, "RPBE": 0.87, "ωB97M-V": 1.37}, "agreement": "The slab's 4 methods with dispersion span 0.31 eV, or 23% of r²SCAN+rVV10's value.", "zero_point_term_to_add_eV": {"r²SCAN+rVV10": -0.08}}, {"quantity": "adsorption energy", "definition": "The energy of the adsorbed complex less that of the reactants apart. It's negative where the gas binds, before it reacts. Only places near the reacting sites were searched.", "eV": {"r²SCAN+rVV10": -1.13, "HSE06-D3(BJ)": -1.06, "rev-vdW-DF2": -1.02, "RPBE": -0.54, "ωB97M-V": -1.05}, "agreement": "The slab's 4 methods with dispersion agree on the sign, and span 0.11 eV, or 10% of r²SCAN+rVV10's value. RPBE, without dispersion, has the same sign as r²SCAN+rVV10.", "zero_point_term_to_add_eV": {"r²SCAN+rVV10": 0.08}}, {"quantity": "reaction energy", "definition": "The energy of the products apart less that of the reactants apart. It's negative where the step releases energy. The surface after was relaxed from this path's end, and may not be in its lowest form.", "eV": {"r²SCAN+rVV10": 0.19, "HSE06-D3(BJ)": 0.22, "rev-vdW-DF2": 0.01, "RPBE": -0.57, "ωB97M-V": 0.24}, "agreement": "The slab's 4 methods with dispersion agree on the sign, and span 0.23 eV, or 121% of r²SCAN+rVV10's value. RPBE, without dispersion, has the opposite sign to r²SCAN+rVV10.", "zero_point_term_to_add_eV": {"r²SCAN+rVV10": 0.0}}, {"quantity": "reaction energy to the lowest product found", "definition": "The same equation's energy, to the lowest product of a separate search over sites and conformers, which a learned potential proposed and DFT relaxed. No path to that product was calculated. This case's series take this value. Its route or site, before it relaxed: at the grafted Y, with the molecule's proton passed on by an OH bonded to two Y. In it O130 is bonded to H160, Y138 and Y117; O159 is bonded to H161, Y138 and Y104; H160 is bonded to O130.", "eV": {"r²SCAN+rVV10": -0.22, "HSE06-D3(BJ)": -0.09, "rev-vdW-DF2": -0.31, "RPBE": -0.75, "ωB97M-V": -0.22}, "agreement": "The slab's 4 methods with dispersion agree on the sign, and span 0.22 eV, or 100% of r²SCAN+rVV10's value. RPBE, without dispersion, has the same sign as r²SCAN+rVV10."}, {"quantity": "reaction energy before anything leaves", "definition": "The energy of the path's end less that of the reactants apart.", "eV": {"r²SCAN+rVV10": -0.4, "HSE06-D3(BJ)": -0.34, "rev-vdW-DF2": -0.41, "RPBE": -0.15, "ωB97M-V": -0.36}, "agreement": "The slab's 4 methods with dispersion agree on the sign, and span 0.07 eV, or 17% of r²SCAN+rVV10's value. RPBE, without dispersion, has the same sign as r²SCAN+rVV10.", "zero_point_term_to_add_eV": {"r²SCAN+rVV10": 0.04}}, {"quantity": "desorption energy of what leaves", "definition": "The energy of the products apart less that of the path's end. It includes the surface's relaxation afterwards, and no barrier to it was searched for.", "eV": {"r²SCAN+rVV10": 0.58, "HSE06-D3(BJ)": 0.56, "rev-vdW-DF2": 0.41, "RPBE": -0.42, "ωB97M-V": 0.6}, "agreement": "The slab's 4 methods with dispersion agree on the sign, and span 0.19 eV, or 33% of r²SCAN+rVV10's value. RPBE, without dispersion, has the opposite sign to r²SCAN+rVV10.", "zero_point_term_to_add_eV": {"r²SCAN+rVV10": -0.04}}], "rate_constants": {"about": "log₁₀ of rates in s⁻¹ over one saddle at one site, by harmonic transition-state theory. Each takes its method's energies, and r²SCAN+rVV10's quantum vibrations of the atoms that the zero-point terms cover, with those under 50 cm⁻¹ raised to that. The spread is that of the methods with dispersion. It isn't the whole error, since tunnelling, other paths, anharmonic motion and the other atoms' entropy are left out. None is given where a barrier is too low for the theory, or from a molecule that the method binds by under 3kT. They haven't been checked against measurements, and aren't rates of growth or etching.", "tables": [{"of": "From the gas over saddle 2. It's for a free site and an ideal gas at 1 Torr, and holds while adsorbed molecules mostly desorb again. None is given where they would mostly fill the site. The products lie above this saddle, so the whole step can be far slower.", "rates": [{"celsius": 200, "log10_per_second": {"r²SCAN+rVV10": null, "HSE06-D3(BJ)": null, "rev-vdW-DF2": 2.8, "RPBE": -0.3, "ωB97M-V": null}}, {"celsius": 300, "log10_per_second": {"r²SCAN+rVV10": 2.6, "HSE06-D3(BJ)": 1.7, "rev-vdW-DF2": 2.8, "RPBE": 0.2, "ωB97M-V": 0.3}, "spread_in_decades": 2.5}, {"celsius": 400, "log10_per_second": {"r²SCAN+rVV10": 2.6, "HSE06-D3(BJ)": 1.9, "rev-vdW-DF2": 2.8, "RPBE": 0.6, "ωB97M-V": 0.7}, "spread_in_decades": 2.1}]}, {"of": "From the adsorbed complex over saddle 2. The molecule can desorb instead, so this doesn't rank gases by how readily they react. The products lie above this saddle, so the whole step can be far slower.", "rates": [{"celsius": 100, "log10_per_second": {"r²SCAN+rVV10": -1.5, "HSE06-D3(BJ)": -1.9, "rev-vdW-DF2": 0.3, "RPBE": 2.9, "ωB97M-V": -3.9}, "spread_in_decades": 4.2}, {"celsius": 200, "log10_per_second": {"r²SCAN+rVV10": 1.5, "HSE06-D3(BJ)": 1.2, "rev-vdW-DF2": 3.0, "RPBE": 5.0, "ωB97M-V": -0.4}, "spread_in_decades": 3.4}, {"celsius": 300, "log10_per_second": {"r²SCAN+rVV10": 3.5, "HSE06-D3(BJ)": 3.3, "rev-vdW-DF2": 4.7, "RPBE": 6.4, "ωB97M-V": 1.9}, "spread_in_decades": 2.8}, {"celsius": 400, "log10_per_second": {"r²SCAN+rVV10": 4.9, "HSE06-D3(BJ)": 4.7, "rev-vdW-DF2": 5.9, "RPBE": 7.4, "ωB97M-V": 3.6}, "spread_in_decades": 2.3}]}, {"of": "Backwards from the path's end over saddle 2. The molecule can desorb instead, so this doesn't rank gases by how readily they react.", "rates": [{"celsius": 100, "log10_per_second": {"r²SCAN+rVV10": 7.4, "HSE06-D3(BJ)": 6.7, "rev-vdW-DF2": 7.5, "RPBE": null, "ωB97M-V": 4.4}, "spread_in_decades": 3.1}, {"celsius": 200, "log10_per_second": {"r²SCAN+rVV10": 8.4, "HSE06-D3(BJ)": 7.9, "rev-vdW-DF2": 8.5, "RPBE": null, "ωB97M-V": 6.0}, "spread_in_decades": 2.5}, {"celsius": 300, "log10_per_second": {"r²SCAN+rVV10": 9.0, "HSE06-D3(BJ)": 8.6, "rev-vdW-DF2": 9.1, "RPBE": null, "ωB97M-V": 7.1}, "spread_in_decades": 2.0}, {"celsius": 400, "log10_per_second": {"r²SCAN+rVV10": 9.5, "HSE06-D3(BJ)": 9.2, "rev-vdW-DF2": 9.6, "RPBE": null, "ωB97M-V": 7.9}, "spread_in_decades": 1.7}]}]}, "states": {"about": "All of these are r²SCAN+rVV10's, unless a key names another method. An atom's number is its place in the cell, and a bonded neighbour is any atom within about 1.3 times the sum of the covalent radii, which at a saddle can be a mere contact. Energies count from the surface before the step, with any arriving gas far away. An imaginary wavenumber is from DFT's curvature along a direction that the optimiser's model gave, so its size is a lower limit. Stiff vibrations are the harmonic ones above 1300 cm⁻¹, of the atoms around the reacting bonds alone. A slab's gap and edges are those of the whole thin slab at its k-points, surface states and underside included, so they aren't the material's own. Where a molecule has no bound empty level, its LUMO is a state of its box. The dipole is the whole cell's, and is positive where its positive end is on top.", "in_order": [{"state": "the surface before the step", "is": "a minimum", "lengths_Å": {"Y138–C149": 2.66, "Y138–C150": 2.69, "Y138–C151": 2.72, "Y138–C152": 2.71, "Y138–C153": 2.68}, "bonded_neighbours_Å": {"Y138": "O128 2.20, O130 2.27, 10 C at 2.66 to 2.72", "C149": "H154 1.08, C150 1.41, C153 1.42, Y138 2.66", "C150": "H155 1.08, C151 1.41, C149 1.41, Y138 2.69", "C151": "H156 1.08, C152 1.41, C150 1.41, Y138 2.72", "C152": "H157 1.08, C151 1.41, C153 1.41, Y138 2.71", "C153": "H158 1.08, C152 1.41, C149 1.42, Y138 2.68"}, "bader_charges_e": {"Y138": 2.06, "C149": -0.19, "C150": -0.15, "C151": -0.14, "C152": -0.14, "C153": -0.18}, "gap_eV": {"r²SCAN+rVV10": 3.38, "HSE06-D3(BJ)": 3.88}, "band_edges_from_the_vacuum_eV": {"r²SCAN+rVV10": {"highest_filled": -5.19, "lowest_empty": -1.81}, "HSE06-D3(BJ)": {"highest_filled": -5.58, "lowest_empty": -1.7}}, "dipole_e_Å": -0.61}, {"state": "the arriving gas", "is": "a molecule of H₂O", "lengths_Å": {"O159–H160": 0.96}, "stiff_vibrations_per_cm": [1642, 3811, 3913], "bonded_neighbours_Å": {"O159": "H160 0.96, H161 0.96", "H160": "O159 0.96"}, "bader_charges_e": {"O159": -1.13, "H160": 0.57}, "homo_lumo_gap_eV": {"r²SCAN+rVV10": 7.22, "HSE06-D3(BJ)": 7.97}}, {"state": "the adsorbed complex", "is": "a minimum off the path, the lowest that was found with the gas whole, which may lie at another site", "energy_eV": -1.13, "lengths_Å": {"O159–H160": 0.96, "O159–Y109": 2.42, "H161–O130": 1.56}, "bonded_neighbours_Å": {"Y109": "O121 2.19, O84 2.26, O120 2.28, O98 2.31, O100 2.37, O159 2.42", "O130": "H135 0.97, Y138 2.26, Y117 2.39", "O159": "H160 0.96, H161 1.02, Y109 2.42", "H160": "O159 0.96", "H161": "O159 1.02"}, "bader_charges_e": {"Y109": 2.24, "O130": -1.34, "O159": -1.28, "H160": 0.59, "H161": 0.65, "sum over the atoms from the gas": -0.04}, "gap_eV": {"r²SCAN+rVV10": 3.74, "HSE06-D3(BJ)": 4.26}, "dipole_e_Å": -0.37, "other_bonds_since_the_reactants": "Y109–O159 formed"}, {"state": "the path's start", "is": "a minimum", "energy_eV": -0.91, "lengths_Å": {"H160–C150": 3.28, "Y138–O159": 2.54, "O159–H160": 0.96, "Y138–C149": 2.68, "Y138–C150": 2.71, "Y138–C151": 2.74, "Y138–C152": 2.7, "Y138–C153": 2.67}}, {"state": "saddle 1", "is": "a saddle", "energy_eV": -0.27, "lengths_Å": {"H160–C150": 2.02, "Y138–O159": 2.55, "O159–H160": 0.99, "Y138–C149": 3.25, "Y138–C150": 3.33, "Y138–C151": 2.97, "Y138–C152": 2.64, "Y138–C153": 2.83}, "angles_deg": {"O159–H160–C150": 154, "Y138–C150–H160": 56, "H160–O159–Y138": 92, "C149–Y138–O159": 64, "C150–Y138–O159": 58, "C151–Y138–O159": 79, "C152–Y138–O159": 101, "C153–Y138–O159": 89}, "imaginary_wavenumber_per_cm": 55, "bonded_neighbours_Å": {"Y138": "O128 2.17, O130 2.28, O159 2.55, 8 C at 2.64 to 2.97", "C149": "H154 1.08, C153 1.41, C150 1.42", "C150": "H155 1.08, C151 1.41, C149 1.42", "C151": "H156 1.08, C150 1.41, C152 1.41, Y138 2.97", "C152": "H157 1.08, C151 1.41, C153 1.42, Y138 2.64", "C153": "H158 1.08, C149 1.41, C152 1.42, Y138 2.83", "O159": "H161 0.97, H160 0.99, Y138 2.55", "H160": "O159 0.99"}, "bader_charges_e": {"Y138": 2.11, "C149": -0.14, "C150": -0.15, "C151": -0.12, "C152": -0.2, "C153": -0.18, "O159": -1.24, "H160": 0.6}, "gap_eV": {"r²SCAN+rVV10": 3.4, "HSE06-D3(BJ)": 3.91}, "dipole_e_Å": -0.52}, {"state": "intermediate 1", "is": "a minimum", "energy_eV": -0.34, "lengths_Å": {"H160–C150": 1.96, "Y138–O159": 2.45, "O159–H160": 1.0, "Y138–C149": 3.76, "Y138–C150": 3.91, "Y138–C151": 3.29, "Y138–C152": 2.63, "Y138–C153": 2.99}}, {"state": "saddle 2", "is": "a saddle", "energy_eV": 0.06, "lengths_Å": {"H160–C150": 1.31, "Y138–O159": 2.31, "O159–H160": 1.38, "Y138–C149": 3.8, "Y138–C150": 3.74, "Y138–C151": 3.22, "Y138–C152": 2.79, "Y138–C153": 3.21}, "angles_deg": {"O159–H160–C150": 166, "Y138–C150–H160": 45, "H160–O159–Y138": 104, "C149–Y138–O159": 55, "C150–Y138–O159": 45, "C151–Y138–O159": 63, "C152–Y138–O159": 83, "C153–Y138–O159": 75}, "imaginary_wavenumber_per_cm": 809, "bonded_neighbours_Å": {"Y138": "O128 2.14, O130 2.26, O159 2.31, C142 2.63, C143 2.65, C141 2.66, C139 2.69, C140 2.69, C152 2.79", "C149": "H154 1.08, C153 1.38, C150 1.45", "C150": "H155 1.08, H160 1.31, C151 1.45, C149 1.45", "C151": "H156 1.08, C152 1.38, C150 1.45", "C152": "H157 1.08, C151 1.38, C153 1.44, Y138 2.79", "C153": "H158 1.08, C149 1.38, C152 1.44", "O159": "H161 0.96, Y138 2.31", "H160": "C150 1.31"}, "bader_charges_e": {"Y138": 2.13, "C149": -0.08, "C150": -0.18, "C151": -0.07, "C152": -0.17, "C153": -0.11, "O159": -1.24, "H160": 0.39}, "gap_eV": {"r²SCAN+rVV10": 3.73, "HSE06-D3(BJ)": 4.28}, "dipole_e_Å": -0.47}, {"state": "the path's end", "is": "a minimum", "energy_eV": -0.4, "lengths_Å": {"H160–C150": 1.1, "Y138–O159": 2.19, "O159–H160": 2.71, "Y138–C149": 4.08, "Y138–C150": 4.07, "Y138–C151": 3.32, "Y138–C152": 2.95, "Y138–C153": 3.48}, "bonded_neighbours_Å": {"Y138": "O128 2.12, O159 2.19, O130 2.26, C142 2.64, C141 2.65, C143 2.67, C140 2.68, C139 2.70, C152 2.95", "C149": "H154 1.08, C153 1.35, C150 1.49", "C150": "H160 1.10, H155 1.10, C149 1.49, C151 1.50", "C151": "H156 1.08, C152 1.35, C150 1.50", "C152": "H157 1.09, C151 1.35, C153 1.46, Y138 2.95", "C153": "H158 1.08, C149 1.35, C152 1.46", "O159": "H161 0.96, Y138 2.19", "H160": "C150 1.10"}, "bader_charges_e": {"Y138": 2.14, "C149": -0.05, "C150": 0.02, "C151": -0.07, "C152": -0.12, "C153": -0.05, "O159": -1.3, "H160": 0.03}, "gap_eV": {"r²SCAN+rVV10": 3.35, "HSE06-D3(BJ)": 4.26}, "dipole_e_Å": -0.13}, {"state": "the surface after the step", "is": "a minimum", "lengths_Å": {"Y138–O159": 2.13}, "stiff_vibrations_per_cm": [3890], "bonded_neighbours_Å": {"Y138": "O128 2.12, O159 2.13, O130 2.23, C142 2.65, C143 2.66, C141 2.67, C139 2.68, C140 2.69", "O159": "H161 0.96, Y138 2.13"}, "bader_charges_e": {"Y138": 2.15, "O159": -1.32}, "gap_eV": {"r²SCAN+rVV10": 3.81, "HSE06-D3(BJ)": 4.4}, "band_edges_from_the_vacuum_eV": {"r²SCAN+rVV10": {"highest_filled": -5.47, "lowest_empty": -1.66}, "HSE06-D3(BJ)": {"highest_filled": -5.92, "lowest_empty": -1.52}}, "dipole_e_Å": -0.42}, {"state": "the leaving gas", "is": "a molecule of C₅H₆", "lengths_Å": {"H160–C150": 1.1}, "bonded_neighbours_Å": {"C149": "H154 1.08, C153 1.35, C150 1.50", "C150": "H160 1.10, H155 1.10, C149 1.50, C151 1.50", "C151": "H156 1.08, C152 1.35, C150 1.50", "C152": "H157 1.08, C151 1.35, C153 1.46", "C153": "H158 1.08, C149 1.35, C152 1.46", "H160": "C150 1.10"}, "bader_charges_e": {"C149": -0.05, "C150": 0.02, "C151": -0.05, "C152": -0.04, "C153": -0.04, "H160": 0.03}, "homo_lumo_gap_eV": {"r²SCAN+rVV10": 4.15, "HSE06-D3(BJ)": 5.0}}]}, "structures": {"about": "Positions in Å of the reacting groups and the atoms that hold them, with the vacuum along +z. The slab is periodic in its plane, so two bonded atoms may be printed a cell apart. The minima and saddles are r²SCAN+rVV10's.", "the path's start": "Y138 -0.14 2.69 17.63; C149 0.62 0.18 18.17; C150 -0.03 0.60 19.36; C151 0.77 1.58 19.97; C152 1.90 1.79 19.16; C153 1.82 0.92 18.05; H154 0.24 -0.58 17.49; H155 -0.97 0.21 19.74; H156 0.56 2.08 20.90; H157 2.71 2.48 19.36; H158 2.54 0.89 17.24; O159 -2.34 1.47 17.26; H160 -2.86 1.62 18.06; H161 -2.89 1.92 16.49", "saddle 1": "Y138 0.29 2.37 17.64; C149 2.36 0.04 18.54; C150 1.62 0.16 19.74; C151 1.66 1.51 20.13; C152 2.43 2.22 19.18; C153 2.86 1.31 18.18; H154 2.62 -0.91 18.07; H155 1.20 -0.65 20.32; H156 1.21 1.93 21.02; H157 2.71 3.26 19.26; H158 3.49 1.53 17.33; O159 -0.72 0.05 17.98; H160 0.01 -0.21 18.60; H161 -1.46 0.28 18.55", "saddle 2": "Y138 0.18 2.21 17.57; C149 2.79 -0.40 18.44; C150 1.81 -0.53 19.50; C151 1.65 0.79 20.06; C152 2.33 1.68 19.25; C153 3.04 0.94 18.24; H154 3.21 -1.22 17.87; H155 1.68 -1.44 20.08; H156 1.01 1.04 20.90; H157 2.38 2.75 19.41; H158 3.66 1.36 17.46; O159 -0.23 -0.04 17.86; H160 0.77 -0.44 18.72; H161 -1.00 -0.13 18.44", "the path's end": "Y138 0.22 2.09 17.53; C149 3.57 -0.13 18.25; C150 2.69 -0.57 19.38; C151 2.11 0.71 19.89; C152 2.64 1.74 19.19; C153 3.53 1.21 18.16; H154 4.13 -0.80 17.61; H155 3.27 -1.06 20.17; H156 1.43 0.78 20.73; H157 2.47 2.79 19.40; H158 4.04 1.80 17.40; O159 0.12 -0.10 17.45; H160 1.93 -1.30 19.07; H161 -0.05 -0.66 18.21"}, "notes_on_the_results": {"doubts": ["In the adsorbed complex, from which the barrier counts, the gas is bonded to Y109 and not to the reacting site. It binds there by 1.13 eV in r²SCAN+rVV10, so much of that value may be its release, and not the reaction's own barrier."]}, "run_times": ["search for the lowest product with the learned potential PET-MAD and D3(BJ), 2 runs (161 to 169 atoms): 936 to 1,137 s each on 16 vCPUs (AMD EPYC).", "first guesses at the step's saddles with the learned potential PET-MAD and D3(BJ), 2 runs (161 to 169 atoms): 555 to 767 s each on 16 vCPUs (AMD EPYC, Intel Xeon).", "relaxations with a learned potential, and not DFT, 3 runs (150 to 161 atoms): 34 to 68 s each on one shared H100.", "checks of the proposed structures with the learned potential PET-MAD and D3(BJ), 3 runs (161 to 169 atoms): 94 to 638 s each on 8 vCPUs (AMD EPYC, Intel Xeon).", "r²SCAN+rVV10 relaxation in our DFT code, with the learned potential PET-MAD choosing the steps, 13 runs (138 to 161 atoms): 71 to 499 s each on 16 vCPUs (AMD EPYC, Intel Xeon).", "r²SCAN+rVV10 single point in our DFT code, with a search for lower electronic states, 18 runs (138 to 161 atoms): 137 to 971 s each on 16 vCPUs (AMD EPYC, AMD EPYC 9755, Intel Xeon).", "r²SCAN+rVV10 relaxation of a molecule in our DFT code, with the learned potential PET-MAD choosing the steps (31 atoms): 23 s on 16 vCPUs (AMD EPYC).", "r²SCAN+rVV10 single point of a molecule in our DFT code, with a search for lower electronic states (31 atoms): 37 s on 16 vCPUs (AMD EPYC).", "search for the step's paths with the learned potential PET-MAD and D3(BJ) (161 atoms): 7,095 s on 16 vCPUs (Intel Xeon).", "searches for saddles and their ends with a learned potential, and not DFT, 3 runs (161 atoms): 18 to 544 s each on one shared H100.", "turning groups about their bonds, with no energies: 3 s on 4 vCPUs (AMD EPYC).", "r²SCAN+rVV10 relaxation of a molecule in our DFT code, with the learned potential PET-MAD choosing the steps, 3 runs (3 to 11 atoms): 12 to 46 s each on 8 vCPUs (AMD EPYC, Intel Xeon).", "r²SCAN+rVV10 single point of a molecule in our DFT code, with a search for lower electronic states, 3 runs (3 to 11 atoms): 15 to 59 s each on 8 vCPUs (AMD EPYC, AMD EPYC 9755).", "r²SCAN+rVV10 search for saddles and their ends in our DFT code, with the learned potential PET-MAD choosing the steps, 3 runs (161 atoms): 772 to 2,400 s each on 16 vCPUs (AMD EPYC).", "rev-vdW-DF2 single point in our DFT code, with a search for lower electronic states, 2 runs (150 to 158 atoms): 61 to 181 s each on 16 vCPUs (AMD EPYC, Intel Xeon).", "RPBE single point in our DFT code, with a search for lower electronic states, 2 runs (150 to 158 atoms): 47 to 99 s each on 16 vCPUs (AMD EPYC, AMD EPYC 9755).", "HSE06-D3(BJ) single point in our DFT code, with a search for lower electronic states, 2 runs (150 to 158 atoms): 25 to 26 s each on one H100.", "ωB97M-V single point in our DFT code, with a search for lower electronic states, 2 runs (150 to 158 atoms): 63 to 130 s each on one H100.", "rev-vdW-DF2 single point of a molecule in our DFT code, with a search for lower electronic states, 2 runs (3 to 11 atoms): 11 to 33 s each on 8 vCPUs (AMD EPYC, Intel Xeon).", "RPBE single point of a molecule in our DFT code, with a search for lower electronic states, 2 runs (3 to 11 atoms): 6 to 17 s each on 8 vCPUs (AMD EPYC, Intel Xeon).", "HSE06-D3(BJ) single point of a molecule in our DFT code, with a search for lower electronic states, 2 runs (3 to 11 atoms): 12 to 42 s each on 8 vCPUs (AMD EPYC, Intel Xeon).", "ωB97M-V single point of a molecule in our DFT code, with a search for lower electronic states, 2 runs (3 to 11 atoms): 34 to 109 s each on 8 vCPUs (AMD EPYC, Intel Xeon).", "rev-vdW-DF2 single points on 5 structures in our DFT code, with a search for lower electronic states (161 atoms): 740 s on 16 vCPUs (Intel Xeon).", "RPBE single points on 5 structures in our DFT code, with a search for lower electronic states (161 atoms): 852 s on 16 vCPUs (Intel Xeon).", "HSE06-D3(BJ) single points on 5 structures in our DFT code, with a search for lower electronic states (161 atoms): 116 s on one H100.", "ωB97M-V single points on 5 structures in our DFT code, with a search for lower electronic states (161 atoms): 389 s on one H100.", "r²SCAN+rVV10 force constants by finite differences in our DFT code, 6 runs (150 to 161 atoms): 553 to 3,908 s each on 16 vCPUs (AMD EPYC 9755, Intel Xeon).", "r²SCAN+rVV10 force constants by finite differences in our DFT code, 2 runs (3 to 11 atoms): 35 to 324 s each on 8 vCPUs (AMD EPYC, Intel Xeon)."]}